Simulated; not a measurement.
{"formula": "LiAl(NH2)4", "space_group": "P2_1/c", "property": "point defect", "of": {"defect": "Mg on Li's site"}, "method": {"name": "HSE06 supercell at one k-point, with the atoms held where r²SCAN+rVV10 left them after a search in PBEsol, and corrected for its size", "program": "VASP 6.6.1, with our DFT code for the band gap and the permittivities, and pydefect 0.10.1 for the correction"}, "notes": ["Charges from +1 to −1 were calculated, in a supercell of 112 atoms whose images lie 10.1 Å apart. There, at one mean-value k-point, away from Γ, VASP relaxed ten defect structures with PBEsol, and then, with r²SCAN+rVV10, the best at each charge that the defect held. A relaxation stops, often at its first step in the second functional, once it is predicted to gain under 4 meV more in the first or 8 meV in the second, and that gain is counted. One that runs out of steps may have up to 50 meV left. The size correction (after Kumagai and Oba) uses a static permittivity of 3.7 to 4.4 by axis.", "Only the nearest neighbours are listed, so longer bonds may be left out.", "The remaining notes are on the crystal's structure and ground state.", "The gap in r²SCAN+rVV10 is typically 20 to 30% too narrow, by our tests."], "caution": "Some of these results are doubtful; see the notes after them.", "values": {"host_band_gap_eV": 5.01, "stable_charges": [1, 0], "further_charges_may_be_stable": true, "transition_levels": [{"charges": "+1/0", "above_valence_band_eV": null, "below_conduction_band_eV": null}]}, "structure": {"cell": {"a": 7.173, "b": 7.07, "c": 11.601, "beta": 126.99}, "sites": [["Li", "4e", 0.1507, 0.0384, 0.3772], ["Al", "4e", 0.3631, 0.7373, 0.3569], ["N", "4e", 0.2063, 0.5404, 0.2252], ["N", "4e", 0.2578, 0.7409, 0.969], ["N", "4e", 0.2618, 0.5381, 0.75], ["N", "4e", 0.3113, 0.2382, 0.017], ["H", "4e", 0.1023, 0.6953, 0.4274], ["H", "4e", 0.1421, 0.5592, 0.6422], ["H", "4e", 0.2088, 0.5474, 0.1385], ["H", "4e", 0.2368, 0.2498, 0.5686], ["H", "4e", 0.2461, 0.115, 0.9605], ["H", "4e", 0.2525, 0.0942, 0.7633], ["H", "4e", 0.3657, 0.7203, 0.5742], ["H", "4e", 0.3913, 0.038, 0.2605]], "relaxed_in": "r²SCAN+rVV10", "starting_structure": "a calculated one from the Open Quantum Materials Database"}, "ground_state": {"method": "r²SCAN+rVV10", "program": "our DFT code", "energy_above_hull_meV_per_atom": 0, "magnetic_order": "none"}, "notes_on_the_results": {"notes": ["VASP then ran HSE06 on two of the defect's structures and on the perfect cell, with the atoms held. Those are the states that were stable in r²SCAN or might become so, and the hybrid hasn't tested any other charge. The valence-band top is the perfect cell's highest level, moved by r²SCAN's step from its k-point to the true top, and the gap of 5.0 eV is HSE06's by our DFT code.", "As the Fermi level rises through the gap, the defect's charge goes from +1 to 0. (+1/0) isn't settled: at a charge of 0, no state was found that holds its electron, but with a calculated band mass of 0.49 free-electron masses that would be bound too tightly for a hydrogen-like model. It isn't known whether the defect can turn negative.", "Counting from the valence-band top, the study from r²SCAN+rVV10's energies, in the same gap, has (+1/0) not settled.", "At a charge of +1, it has 4 N at 2.07 to 2.12 Å and 3 H at 2.56 Å, where Li had 4 N at 2.05 to 2.15 Å and 3 H at 2.43 to 2.50 Å.", "In HSE06 some of the charge is in a band at a charge of 0, so that state is left out.", "At a charge of −1 the extra electrons spread widely from each of the search's usual starting structures that settled in PBEsol, whose conduction band lies too low. So four distorted starting structures were relaxed again at a k-point where that band lies 0.69 eV higher. None gave a settled structure with those electrons localised in the gap. A DX centre isn't ruled out.", "These further numbers aren't settled. A state at a charge of 0 isn't counted, since some of the charge is in a band. If it is counted, then by HSE06's own states, at +1 and 0, (+1/0) lies 0.21 eV below the conduction-band bottom. The energy of so spread an electron depends on the cell. At its one k-point, the perfect crystal's lowest empty level lies 0.50 eV above the conduction-band bottom, and the electron gains up to 0.14 eV by exchange with itself.", "HSE06 often makes so wide a gap too narrow, by a few tenths of an eV or, in the widest, by over 2 eV, so levels may lie further from one edge or both than is given, and one just inside the true gap may be missed.", "The remaining notes are on the crystal's structure and ground state.", "Learned potentials relaxed some other structures of this formula and put them higher, and DFT didn't calculate them, so one may still be lower."], "on_the_method": {"known_error": "Twenty donors' levels were 0.13 eV from measured ones on average, but the eight deeper than 0.1 eV were 0.3 off and the worst 1.2."}}, "run_times": {"this_property": ["Our DFT code, r²SCAN single point, 2 runs (56 atoms): 7 s (96 k-points) and 12 s (24 k-points) on 16 vCPUs.", "Our DFT code, r²SCAN single point with band energies, 3 runs (56 atoms): from 5 s (24 k-points, bands at 5 k-points) to 14 s (48 k-points, bands at 4 k-points) on 16 vCPUs, summing to 28 s.", "Our DFT code, HSE06 single point (56 atoms, 12 k-points): 1.9 min on 16 vCPUs (Intel Xeon).", "Our DFT code, r²SCAN DFPT Γ-point phonons, permittivity and Born charges with their ground state (56 atoms, 24 k-points, further k-points of its own for the field's response): 1.9 min on 16 vCPUs (Intel Xeon).", "pydefect, finite-size charge corrections, 10 runs: 2 to 3 s each on 4 vCPUs (AMD EPYC), summing to 22 s.", "Its runs, timed or not, include those on the perfect crystal, and the semilocal search for the defect's structures."]}}